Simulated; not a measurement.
{"material": "amorphous Al₀.₉B₀.₁O₁.₅ on GaN", "family": "amorphous insulators on GaN and silicon carbide", "design": {"channel": "GaN", "host": "Al", "guest": "B", "share": 0.1, "nitrogen": 0}, "what": "one periodic stack of amorphous Al₀.₉B₀.₁O₁.₅ and GaN(0001), with two interfaces", "formula": "Al47Ga120B5H18N120O87", "method": "Quenched from the melt with the learned potential PET-MAD, and partly relaxed in r²SCAN with the channel's inner planes held. The barriers use this stack's line-up, HSE06 edges for the channel, and dielectric-dependent PBE0 edges for the vibrating glass. The channel is two mirrored halves, whose backs are capped with hydrogen and face each other across a gap.", "check_against_measurements": {"summary": "Barriers for holes were compared with 18 photoemission values from three groups, mostly of simple oxides on GaN. A change of insulator within one group's values was 0.63 eV off, against 1.03 eV for predicting no change, but among the metal oxides alone it was hardly better than predicting no change. Barriers for electrons failed the same check (1.6 eV off, no better than no change), and oxynitrides, the interface's own dipole and the other properties are unchecked.", "properties": {"barrier for holes": {"bar": "missed, with an error in a change of 0.63 eV, where 0.5 was allowed and predicting no change gives 1.03", "least_change_taken_as_resolved": "0.65 eV"}}, "failed": {"barrier for electrons": "an error in a change of 1.63 eV, against a bar of 0.50 and 1.60 for predicting no change"}}, "known_limit": "Against 12 measured cases on GaN and SiC, ten of this method's conduction edges were within about 0.8 eV, as often high as low. MgO's was about 3 eV too low, and that of an oxide of Al and Ti 1.5 eV too high. So a change in the barrier for electrons between insulators was no better than predicting none.", "caveats": ["By our own rule, a cell is partly crystallised if its cations' strongest Bragg peak is over half a perfect crystal's. Glassy ones have 0.15 to 0.4 of it, and some lie between.", "The hybrid's gaps of these glasses can miss those of real films by about 2 eV either way. Silica's is 9.9 eV against a measured 8.9 (Afanas'ev and Stesmans, 2000), and MgO's barriers on GaN are 2.3 eV for holes and 0.1 for electrons, against a measured 1.2 and 2.8 (Supardan and colleagues, 2019)."], "against_photoemission": "This very pair wasn't compared. In the check's Al₂O₃ on GaN, the insulator's conduction edge over the channel's valence edge is 0.13 eV above the median of 3 series of measurements (whose values span 0.8 eV), and the barrier for holes is within 0.1 eV of the median of 2 series of measurements (whose values span 0.8 eV). This design may miss by another amount.", "quench_ps": 13.8, "partly_crystallised": false, "strongest_bragg_peak_of_the_cations": 0.261, "barriers_ev": {"electrons": 2.751, "holes": 1.467}, "r2scan_gap_at_one_k_point_ev": 1.881, "largest_force_left_ev_angstrom": 0.15, "structure_from_learned_potential": {"lattice_angstrom": [[9.567, 5.524, 0.0], [-9.567, 5.524, 0.0], [0.0, 0.0, 45.188]], "sites_fractional": [["Ga", 0.0045, 0.5014, 0.6221], ["Ga", 0.1706, 0.8329, 0.618], ["Ga", 0.9989, 0.9999, 0.6179], ["Ga", 0.1752, 0.3465, 0.6228], ["Ga", 0.3456, 0.669, 0.6236], ["Ga", 0.338, 0.1695, 0.6209], ["Ga", 0.5093, 0.5033, 0.6185], ["Ga", 0.6682, 0.8376, 0.6202], ["Ga", 0.5031, 0.0013, 0.6193], ["Ga", 0.6682, 0.3306, 0.6194], ["Ga", 0.8388, 0.6669, 0.6191], ["Ga", 0.8338, 0.1688, 0.6229], ["N", 0.1745, 0.6656, 0.608], ["N", 0.3355, 0.0016, 0.606], ["N", 0.169, 0.1732, 0.6083], ["N", 0.3425, 0.5039, 0.6063], ["N", 0.5027, 0.8347, 0.6057], ["N", 0.5026, 0.3332, 0.6059], ["N", 0.6746, 0.6727, 0.6065], ["N", 0.8352, 0.0046, 0.6064], ["N", 0.6701, 0.1679, 0.6058], ["N", 0.8377, 0.4987, 0.6065], ["N", 0.0026, 0.8333, 0.6049], ["N", 0.004, 0.3355, 0.6084], ["Ga", 0.1682, 0.6657, 0.564], ["Ga", 0.3341, 0.0006, 0.563], ["Ga", 0.1676, 0.1688, 0.564], ["Ga", 0.334, 0.5008, 0.5635], ["Ga", 0.4996, 0.8329, 0.5632], ["Ga", 0.5001, 0.3329, 0.5629], ["Ga", 0.6678, 0.668, 0.563], ["Ga", 0.8329, 0.0011, 0.5633], ["Ga", 0.6675, 0.1667, 0.5631], ["Ga", 0.8342, 0.4993, 0.5632], ["Ga", 0.0, 0.833, 0.5623], ["Ga", 0.0003, 0.3332, 0.5644], ["N", 0.0, 0.5, 0.5493], ["N", 0.1667, 0.8333, 0.5493], ["N", 0.0, 0.0, 0.5493], ["N", 0.1667, 0.3333, 0.5493], ["N", 0.3333, 0.6667, 0.5493], ["N", 0.3333, 0.1667, 0.5493], ["N", 0.5, 0.5, 0.5493], ["N", 0.6667, 0.8333, 0.5493], ["N", 0.5, 0.0, 0.5493], ["N", 0.6667, 0.3333, 0.5493], ["N", 0.8333, 0.6667, 0.5493], ["N", 0.8333, 0.1667, 0.5493], ["Ga", 0.0, 0.5, 0.506], ["Ga", 0.1667, 0.8333, 0.506], ["Ga", 0.0, 0.0, 0.506], ["Ga", 0.1667, 0.3333, 0.506], ["Ga", 0.3333, 0.6667, 0.506], ["Ga", 0.3333, 0.1667, 0.506], ["Ga", 0.5, 0.5, 0.506], ["Ga", 0.6667, 0.8333, 0.506], ["Ga", 0.5, 0.0, 0.506], ["Ga", 0.6667, 0.3333, 0.506], ["Ga", 0.8333, 0.6667, 0.506], ["Ga", 0.8333, 0.1667, 0.506], ["N", 0.1667, 0.6667, 0.4918], ["N", 0.3333, 1.0, 0.4918], ["N", 0.1667, 0.1667, 0.4918], ["N", 0.3333, 0.5, 0.4918], ["N", 0.5, 0.8333, 0.4918], ["N", 0.5, 0.3333, 0.4918], ["N", 0.6667, 0.6667, 0.4918], ["N", 0.8333, 1.0, 0.4918], ["N", 0.6667, 0.1667, 0.4918], ["N", 0.8333, 0.5, 0.4918], ["N", 0.0, 0.8333, 0.4918], ["N", 1.0, 0.3333, 0.4918], ["Ga", 0.1667, 0.6667, 0.4485], ["Ga", 0.3333, 1.0, 0.4485], ["Ga", 0.1667, 0.1667, 0.4485], ["Ga", 0.3333, 0.5, 0.4485], ["Ga", 0.5, 0.8333, 0.4485], ["Ga", 0.5, 0.3333, 0.4485], ["Ga", 0.6667, 0.6667, 0.4485], ["Ga", 0.8333, 1.0, 0.4485], ["Ga", 0.6667, 0.1667, 0.4485], ["Ga", 0.8333, 0.5, 0.4485], ["Ga", 0.0, 0.8333, 0.4485], ["Ga", 1.0, 0.3333, 0.4485], ["N", 0.0, 0.5, 0.4343], ["N", 0.1667, 0.8333, 0.4343], ["N", 0.0, 0.0, 0.4343], ["N", 0.1667, 0.3333, 0.4343], ["N", 0.3333, 0.6667, 0.4343], ["N", 0.3333, 0.1667, 0.4343], ["N", 0.5, 0.5, 0.4343], ["N", 0.6667, 0.8333, 0.4343], ["N", 0.5, 0.0, 0.4343], ["N", 0.6667, 0.3333, 0.4343], ["N", 0.8333, 0.6667, 0.4343], ["N", 0.8333, 0.1667, 0.4343], ["Ga", 0.0, 0.5, 0.391], ["Ga", 0.1667, 0.8333, 0.391], ["Ga", 0.0, 0.0, 0.391], ["Ga", 0.1667, 0.3333, 0.391], ["Ga", 0.3333, 0.6667, 0.391], ["Ga", 0.3333, 0.1667, 0.391], ["Ga", 0.5, 0.5, 0.391], ["Ga", 0.6667, 0.8333, 0.391], ["Ga", 0.5, 0.0, 0.391], ["Ga", 0.6667, 0.3333, 0.391], ["Ga", 0.8333, 0.6667, 0.391], ["Ga", 0.8333, 0.1667, 0.391], ["N", 0.1667, 0.6667, 0.3768], ["N", 0.3333, 1.0, 0.3768], ["N", 0.1667, 0.1667, 0.3768], ["N", 0.3333, 0.5, 0.3768], ["N", 0.5, 0.8333, 0.3768], ["N", 0.5, 0.3333, 0.3768], ["N", 0.6667, 0.6667, 0.3768], ["N", 0.8333, 1.0, 0.3768], ["N", 0.6667, 0.1667, 0.3768], ["N", 0.8333, 0.5, 0.3768], ["N", 0.0, 0.8333, 0.3768], ["N", 1.0, 0.3333, 0.3768], ["H", 0.3333, 1.0, 0.3543], ["H", 0.1667, 0.1667, 0.3543], ["H", 0.3333, 0.5, 0.3543], ["H", 0.5, 0.8333, 0.3543], ["H", 0.6667, 0.6667, 0.3543], ["H", 0.6667, 0.1667, 0.3543], ["H", 0.8333, 0.5, 0.3543], ["H", 0.0, 0.8333, 0.3543], ["H", 1.0, 0.3333, 0.3543], ["Ga", 0.9988, 0.5025, 0.0023], ["Ga", 0.1602, 0.8293, 0.9985], ["Ga", 0.9954, 0.9988, 0.0034], ["Ga", 0.1591, 0.3333, 0.001], ["Ga", 0.3331, 0.6702, 0.9993], ["Ga", 0.3241, 0.1648, 0.9999], ["Ga", 0.5008, 0.4952, 0.9971], ["Ga", 0.6637, 0.8309, 0.9995], ["Ga", 0.4948, 0.9971, 0.0001], ["Ga", 0.6627, 0.3301, 0.0006], ["Ga", 0.8331, 0.6683, 0.0014], ["Ga", 0.8285, 0.1653, 0.0013], ["N", 0.1668, 0.6679, 0.0147], ["N", 0.3268, 0.9979, 0.0129], ["N", 0.1619, 0.1687, 0.0153], ["N", 0.3333, 0.4999, 0.0112], ["N", 0.4993, 0.8337, 0.0143], ["N", 0.4941, 0.3287, 0.0137], ["N", 0.6619, 0.6608, 0.014], ["N", 0.8284, 0.0, 0.0152], ["N", 0.6607, 0.1632, 0.0147], ["N", 0.8289, 0.4988, 0.0144], ["N", 0.9999, 0.8335, 0.0155], ["N", 0.9947, 0.3337, 0.0153], ["Ga", 0.1674, 0.6676, 0.0576], ["Ga", 0.3322, 0.9995, 0.0568], ["Ga", 0.1666, 0.1671, 0.0581], ["Ga", 0.3343, 0.5006, 0.0564], ["Ga", 0.5005, 0.8337, 0.0573], ["Ga", 0.4992, 0.3331, 0.057], ["Ga", 0.6657, 0.6656, 0.0571], ["Ga", 0.8321, 0.9998, 0.0579], ["Ga", 0.6657, 0.1661, 0.0577], ["Ga", 0.8325, 0.4998, 0.0577], ["Ga", 0.0007, 0.8331, 0.0581], ["Ga", 0.9993, 0.3331, 0.0581], ["N", 0.0, 0.5, 0.0716], ["N", 0.1667, 0.8333, 0.0716], ["N", 0.0, 0.0, 0.0716], ["N", 0.1667, 0.3333, 0.0716], ["N", 0.3333, 0.6667, 0.0716], ["N", 0.3333, 0.1667, 0.0716], ["N", 0.5, 0.5, 0.0716], ["N", 0.6667, 0.8333, 0.0716], ["N", 0.5, 0.0, 0.0716], ["N", 0.6667, 0.3333, 0.0716], ["N", 0.8333, 0.6667, 0.0716], ["N", 0.8333, 0.1667, 0.0716], ["Ga", 0.0, 0.5, 0.1149], ["Ga", 0.1667, 0.8333, 0.1149], ["Ga", 0.0, 0.0, 0.1149], ["Ga", 0.1667, 0.3333, 0.1149], ["Ga", 0.3333, 0.6667, 0.1149], ["Ga", 0.3333, 0.1667, 0.1149], ["Ga", 0.5, 0.5, 0.1149], ["Ga", 0.6667, 0.8333, 0.1149], ["Ga", 0.5, 0.0, 0.1149], ["Ga", 0.6667, 0.3333, 0.1149], ["Ga", 0.8333, 0.6667, 0.1149], ["Ga", 0.8333, 0.1667, 0.1149], ["N", 0.1667, 0.6667, 0.1291], ["N", 0.3333, 1.0, 0.1291], ["N", 0.1667, 0.1667, 0.1291], ["N", 0.3333, 0.5, 0.1291], ["N", 0.5, 0.8333, 0.1291], ["N", 0.5, 0.3333, 0.1291], ["N", 0.6667, 0.6667, 0.1291], ["N", 0.8333, 1.0, 0.1291], ["N", 0.6667, 0.1667, 0.1291], ["N", 0.8333, 0.5, 0.1291], ["N", 0.0, 0.8333, 0.1291], ["N", 1.0, 0.3333, 0.1291], ["Ga", 0.1667, 0.6667, 0.1724], ["Ga", 0.3333, 1.0, 0.1724], ["Ga", 0.1667, 0.1667, 0.1724], ["Ga", 0.3333, 0.5, 0.1724], ["Ga", 0.5, 0.8333, 0.1724], ["Ga", 0.5, 0.3333, 0.1724], ["Ga", 0.6667, 0.6667, 0.1724], ["Ga", 0.8333, 1.0, 0.1724], ["Ga", 0.6667, 0.1667, 0.1724], ["Ga", 0.8333, 0.5, 0.1724], ["Ga", 0.0, 0.8333, 0.1724], ["Ga", 1.0, 0.3333, 0.1724], ["N", 0.0, 0.5, 0.1866], ["N", 0.1667, 0.8333, 0.1866], ["N", 0.0, 0.0, 0.1866], ["N", 0.1667, 0.3333, 0.1866], ["N", 0.3333, 0.6667, 0.1866], ["N", 0.3333, 0.1667, 0.1866], ["N", 0.5, 0.5, 0.1866], ["N", 0.6667, 0.8333, 0.1866], ["N", 0.5, 0.0, 0.1866], ["N", 0.6667, 0.3333, 0.1866], ["N", 0.8333, 0.6667, 0.1866], ["N", 0.8333, 0.1667, 0.1866], ["Ga", 0.0, 0.5, 0.2299], ["Ga", 0.1667, 0.8333, 0.2299], ["Ga", 0.0, 0.0, 0.2299], ["Ga", 0.1667, 0.3333, 0.2299], ["Ga", 0.3333, 0.6667, 0.2299], ["Ga", 0.3333, 0.1667, 0.2299], ["Ga", 0.5, 0.5, 0.2299], ["Ga", 0.6667, 0.8333, 0.2299], ["Ga", 0.5, 0.0, 0.2299], ["Ga", 0.6667, 0.3333, 0.2299], ["Ga", 0.8333, 0.6667, 0.2299], ["Ga", 0.8333, 0.1667, 0.2299], ["N", 0.1667, 0.6667, 0.2441], ["N", 0.3333, 1.0, 0.2441], ["N", 0.1667, 0.1667, 0.2441], ["N", 0.3333, 0.5, 0.2441], ["N", 0.5, 0.8333, 0.2441], ["N", 0.5, 0.3333, 0.2441], ["N", 0.6667, 0.6667, 0.2441], ["N", 0.8333, 1.0, 0.2441], ["N", 0.6667, 0.1667, 0.2441], ["N", 0.8333, 0.5, 0.2441], ["N", 0.0, 0.8333, 0.2441], ["N", 1.0, 0.3333, 0.2441], ["H", 0.3333, 1.0, 0.2666], ["H", 0.1667, 0.1667, 0.2666], ["H", 0.3333, 0.5, 0.2666], ["H", 0.5, 0.8333, 0.2666], ["H", 0.6667, 0.6667, 0.2666], ["H", 0.6667, 0.1667, 0.2666], ["H", 0.8333, 0.5, 0.2666], ["H", 0.0, 0.8333, 0.2666], ["H", 1.0, 0.3333, 0.2666], ["Al", 0.101, 0.4562, 0.6876], ["O", 0.5337, 0.5049, 0.6598], ["O", 0.82, 0.5199, 0.9213], ["O", 0.8561, 0.053, 0.7642], ["O", 0.2095, 0.8536, 0.8628], ["O", 0.6652, 0.138, 0.9061], ["O", 0.5565, 0.7251, 0.8636], ["O", 0.8716, 0.7, 0.9609], ["Al", 0.6727, 0.8163, 0.8331], ["O", 0.3217, 0.8657, 0.8102], ["Al", 0.9001, 0.1468, 0.83], ["B", 0.9961, 0.135, 0.7748], ["O", 0.185, 0.0296, 0.7077], ["Al", 0.1147, 0.1585, 0.9453], ["O", 0.0185, 0.8147, 0.8193], ["Al", 0.178, 0.235, 0.881], ["B", 0.0249, 0.4395, 0.8359], ["O", 0.0883, 0.0519, 0.8654], ["O", 0.4313, 0.8281, 0.7147], ["O", 0.0321, 0.5409, 0.8555], ["O", 0.6833, 0.8634, 0.661], ["O", 0.483, 0.3415, 0.8041], ["Al", 0.75, 0.3894, 0.7331], ["Al", 0.3528, 0.6482, 0.7301], ["O", 0.6855, 0.6648, 0.8182], ["Al", 0.1028, 0.8993, 0.734], ["O", 0.516, 0.4656, 0.9562], ["B", 0.9269, 0.5642, 0.7797], ["O", 0.4932, 0.0143, 0.9585], ["O", 0.5345, 0.2933, 0.9115], ["Al", 0.3828, 0.2205, 0.8318], ["O", 0.1311, 0.3513, 0.8668], ["Al", 0.3598, 0.1883, 0.705], ["O", 0.8192, 0.1948, 0.9604], ["O", 0.7883, 0.295, 0.7077], ["O", 0.3123, 0.6825, 0.7673], ["B", 0.4494, 0.7539, 0.8623], ["O", 0.6626, 0.0372, 0.7051], ["O", 0.1403, 0.4774, 0.8165], ["O", 0.4871, 0.1284, 0.7072], ["Al", 0.8306, 0.8941, 0.6813], ["O", 0.1538, 0.8072, 0.9573], ["O", 0.9888, 0.9976, 0.9623], ["O", 0.0432, 0.3047, 0.7077], ["O", 0.5525, 0.9728, 0.7661], ["O", 0.3562, 0.243, 0.7428], ["O", 0.6054, 0.5612, 0.906], ["O", 0.8378, 0.632, 0.6607], ["O", 0.833, 0.5451, 0.8], ["O", 0.3111, 0.1348, 0.6607], ["Al", 0.5042, 0.3302, 0.7648], ["Al", 0.8502, 0.916, 0.7389], ["O", 0.9509, 0.358, 0.9089], ["O", 0.8183, 0.1856, 0.6624], ["O", 0.4755, 0.8872, 0.8593], ["Al", 0.1229, 0.9386, 0.8463], ["O", 0.412, 0.6903, 0.6622], ["O", 0.3039, 0.3027, 0.9127], ["Al", 0.3219, 0.8951, 0.9375], ["O", 0.5445, 0.792, 0.8035], ["Al", 0.7375, 0.6995, 0.884], ["Al", 0.2705, 0.4599, 0.8444], ["Al", 0.391, 0.5035, 0.6794], ["O", 0.5678, 0.5195, 0.7627], ["O", 0.6266, 0.2836, 0.758], ["Al", 0.6362, 0.6407, 0.7318], ["Al", 0.6752, 0.4882, 0.6754], ["Al", 0.3751, 0.9568, 0.8452], ["O", 0.6896, 0.823, 0.9607], ["O", 0.0415, 0.734, 0.7136], ["O", 0.0515, 0.6538, 0.9038], ["O", 0.2758, 0.1664, 0.9599], ["Al", 0.5212, 0.0065, 0.7291], ["Al", 0.8362, 0.2379, 0.8841], ["Al", 0.8434, 0.8399, 0.9479], ["Al", 0.6867, 0.9319, 0.78], ["O", 0.0697, 0.6578, 0.7824], ["O", 0.0052, 0.5064, 0.9611], ["Al", 0.2194, 0.2989, 0.7323], ["O", 0.4721, 0.1439, 0.8538], ["O", 0.3119, 0.6399, 0.8612], ["Al", 0.365, 0.1875, 0.9256], ["Al", 0.2546, 0.515, 0.7857], ["O", 0.3263, 0.3152, 0.8533], ["Al", 0.0048, 0.6754, 0.6771], ["O", 0.0193, 0.5294, 0.6645], ["O", 0.5233, 0.0038, 0.6593], ["O", 0.1788, 0.592, 0.7154], ["O", 0.4751, 0.6084, 0.7122], ["O", 0.9867, 0.9613, 0.6588], ["B", 0.3393, 0.6803, 0.9319], ["Al", 0.1857, 0.6897, 0.8781], ["Al", 0.6441, 0.1724, 0.6814], ["O", 0.7809, 0.7657, 0.7083], ["Al", 0.9777, 0.3449, 0.9454], ["O", 0.6492, 0.3249, 0.6607], ["O", 0.2583, 0.0457, 0.821], ["O", 0.7582, 0.3427, 0.8722], ["Al", 0.9863, 0.6427, 0.9404], ["O", 0.377, 0.5143, 0.811], ["O", 0.8179, 0.8466, 0.8572], ["O", 0.6814, 0.4904, 0.7137], ["O", 0.9099, 0.3104, 0.8341], ["O", 0.826, 0.6192, 0.8649], ["O", 0.6785, 0.8019, 0.7537], ["Al", 0.4259, 0.8314, 0.7878], ["Al", 0.5903, 0.2204, 0.8838], ["Al", 0.6541, 0.1602, 0.9445], ["O", 0.3176, 0.3311, 0.6973], ["O", 0.0415, 0.1302, 0.9104], ["O", 0.3459, 0.5691, 0.9232], ["O", 0.2146, 0.4392, 0.6606], ["O", 0.8903, 0.0286, 0.707], ["O", 0.8485, 0.8405, 0.9095], ["Al", 0.4368, 0.4834, 0.9222], ["O", 0.3269, 0.0249, 0.915], ["Al", 0.1082, 0.6652, 0.742], ["O", 0.9696, 0.8791, 0.7555], ["Al", 0.864, 0.176, 0.7018], ["Al", 0.1525, 0.989, 0.6707], ["Al", 0.8461, 0.6686, 0.8268], ["Al", 0.5386, 0.5286, 0.8009], ["Al", 0.5316, 0.865, 0.6799], ["O", 0.2158, 0.8689, 0.7556], ["O", 0.2677, 0.4581, 0.7505], ["O", 0.107, 0.3044, 0.9605], ["Al", 0.6491, 0.4461, 0.9334], ["Al", 0.1619, 0.844, 0.7943], ["O", 0.3172, 0.7647, 0.9122], ["O", 0.137, 0.8283, 0.6589], ["O", 0.7574, 0.9901, 0.8169], ["O", 0.0256, 0.1734, 0.8036], ["Al", 0.9216, 0.9908, 0.8841], ["O", 0.8623, 0.1047, 0.8689], ["O", 0.9117, 0.5098, 0.7511], ["O", 0.3497, 0.7266, 0.9604], ["O", 0.6536, 0.3135, 0.9598], ["Al", 0.8913, 0.5169, 0.8847], ["O", 0.0949, 0.171, 0.7544]]}, "structure_after_r2scan": {"lattice_angstrom": [[9.567, 5.524, 0.0], [-9.567, 5.524, 0.0], [0.0, 0.0, 45.188]], "sites_fractional": [["Ga", 0.0028, 0.4988, 0.6216], ["Ga", 0.168, 0.8308, 0.6182], ["Ga", 0.9963, 0.997, 0.6186], ["Ga", 0.175, 0.3445, 0.6235], ["Ga", 0.3425, 0.6712, 0.623], ["Ga", 0.334, 0.1654, 0.6217], ["Ga", 0.504, 0.5004, 0.6194], ["Ga", 0.6645, 0.8352, 0.62], ["Ga", 0.5007, 0.9998, 0.619], ["Ga", 0.6648, 0.3278, 0.6193], ["Ga", 0.8358, 0.6634, 0.6191], ["Ga", 0.8306, 0.1663, 0.6224], ["N", 0.1705, 0.6642, 0.6072], ["N", 0.3326, 0.9994, 0.6059], ["N", 0.1661, 0.1706, 0.6085], ["N", 0.3395, 0.5035, 0.6066], ["N", 0.5019, 0.8349, 0.605], ["N", 0.4984, 0.3309, 0.6062], ["N", 0.6708, 0.6689, 0.607], ["N", 0.8332, 0.0019, 0.6065], ["N", 0.6676, 0.1663, 0.6053], ["N", 0.8354, 0.4958, 0.6063], ["N", 0.9996, 0.8307, 0.605], ["N", 0.0037, 0.3334, 0.6086], ["Ga", 0.1679, 0.6659, 0.5638], ["Ga", 0.3337, 0.0004, 0.5631], ["Ga", 0.1672, 0.1685, 0.5643], ["Ga", 0.3337, 0.5007, 0.5638], ["Ga", 0.4996, 0.833, 0.5629], ["Ga", 0.4994, 0.3326, 0.5632], ["Ga", 0.6672, 0.6674, 0.5634], ["Ga", 0.8329, 0.0008, 0.5635], ["Ga", 0.6671, 0.1665, 0.563], ["Ga", 0.834, 0.499, 0.5632], ["Ga", 0.9998, 0.8329, 0.5625], ["Ga", 0.0006, 0.333, 0.5645], ["N", 0.0, 0.5, 0.5493], ["N", 0.1667, 0.8333, 0.5493], ["N", 0.0, 0.0, 0.5493], ["N", 0.1667, 0.3333, 0.5493], ["N", 0.3333, 0.6667, 0.5493], ["N", 0.3333, 0.1667, 0.5493], ["N", 0.5, 0.5, 0.5493], ["N", 0.6667, 0.8333, 0.5493], ["N", 0.5, 0.0, 0.5493], ["N", 0.6667, 0.3333, 0.5493], ["N", 0.8333, 0.6667, 0.5493], ["N", 0.8333, 0.1667, 0.5493], ["Ga", 0.0, 0.5, 0.506], ["Ga", 0.1667, 0.8333, 0.506], ["Ga", 0.0, 0.0, 0.506], ["Ga", 0.1667, 0.3333, 0.506], ["Ga", 0.3333, 0.6667, 0.506], ["Ga", 0.3333, 0.1667, 0.506], ["Ga", 0.5, 0.5, 0.506], ["Ga", 0.6667, 0.8333, 0.506], ["Ga", 0.5, 0.0, 0.506], ["Ga", 0.6667, 0.3333, 0.506], ["Ga", 0.8333, 0.6667, 0.506], ["Ga", 0.8333, 0.1667, 0.506], ["N", 0.1667, 0.6667, 0.4918], ["N", 0.3333, 1.0, 0.4918], ["N", 0.1667, 0.1667, 0.4918], ["N", 0.3333, 0.5, 0.4918], ["N", 0.5, 0.8333, 0.4918], ["N", 0.5, 0.3333, 0.4918], ["N", 0.6667, 0.6667, 0.4918], ["N", 0.8333, 1.0, 0.4918], ["N", 0.6667, 0.1667, 0.4918], ["N", 0.8333, 0.5, 0.4918], ["N", 0.0, 0.8333, 0.4918], ["N", 1.0, 0.3333, 0.4918], ["Ga", 0.1667, 0.6667, 0.4485], ["Ga", 0.3333, 1.0, 0.4485], ["Ga", 0.1667, 0.1667, 0.4485], ["Ga", 0.3333, 0.5, 0.4485], ["Ga", 0.5, 0.8333, 0.4485], ["Ga", 0.5, 0.3333, 0.4485], ["Ga", 0.6667, 0.6667, 0.4485], ["Ga", 0.8333, 1.0, 0.4485], ["Ga", 0.6667, 0.1667, 0.4485], ["Ga", 0.8333, 0.5, 0.4485], ["Ga", 0.0, 0.8333, 0.4485], ["Ga", 1.0, 0.3333, 0.4485], ["N", 0.0, 0.5, 0.4343], ["N", 0.1667, 0.8333, 0.4343], ["N", 0.0, 0.0, 0.4343], ["N", 0.1667, 0.3333, 0.4343], ["N", 0.3333, 0.6667, 0.4343], ["N", 0.3333, 0.1667, 0.4343], ["N", 0.5, 0.5, 0.4343], ["N", 0.6667, 0.8333, 0.4343], ["N", 0.5, 0.0, 0.4343], ["N", 0.6667, 0.3333, 0.4343], ["N", 0.8333, 0.6667, 0.4343], ["N", 0.8333, 0.1667, 0.4343], ["Ga", 0.0, 0.5, 0.391], ["Ga", 0.1667, 0.8333, 0.391], ["Ga", 0.0, 0.0, 0.391], ["Ga", 0.1667, 0.3333, 0.391], ["Ga", 0.3333, 0.6667, 0.391], ["Ga", 0.3333, 0.1667, 0.391], ["Ga", 0.5, 0.5, 0.391], ["Ga", 0.6667, 0.8333, 0.391], ["Ga", 0.5, 0.0, 0.391], ["Ga", 0.6667, 0.3333, 0.391], ["Ga", 0.8333, 0.6667, 0.391], ["Ga", 0.8333, 0.1667, 0.391], ["N", 0.1667, 0.6667, 0.3768], ["N", 0.3333, 1.0, 0.3768], ["N", 0.1667, 0.1667, 0.3768], ["N", 0.3333, 0.5, 0.3768], ["N", 0.5, 0.8333, 0.3768], ["N", 0.5, 0.3333, 0.3768], ["N", 0.6667, 0.6667, 0.3768], ["N", 0.8333, 1.0, 0.3768], ["N", 0.6667, 0.1667, 0.3768], ["N", 0.8333, 0.5, 0.3768], ["N", 0.0, 0.8333, 0.3768], ["N", 1.0, 0.3333, 0.3768], ["H", 0.3333, 1.0, 0.3543], ["H", 0.1667, 0.1667, 0.3543], ["H", 0.3333, 0.5, 0.3543], ["H", 0.5, 0.8333, 0.3543], ["H", 0.6667, 0.6667, 0.3543], ["H", 0.6667, 0.1667, 0.3543], ["H", 0.8333, 0.5, 0.3543], ["H", 0.0, 0.8333, 0.3543], ["H", 1.0, 0.3333, 0.3543], ["Ga", 0.0006, 0.5036, 0.0023], ["Ga", 0.1624, 0.8307, 0.9987], ["Ga", 0.9978, 0.0004, 0.0031], ["Ga", 0.1612, 0.3339, 0.0011], ["Ga", 0.335, 0.6717, 0.9996], ["Ga", 0.3265, 0.166, 0.0002], ["Ga", 0.5029, 0.4963, 0.9972], ["Ga", 0.6659, 0.8324, 0.9995], ["Ga", 0.4977, 0.9988, 0.0001], ["Ga", 0.6645, 0.3312, 0.0005], ["Ga", 0.8349, 0.6702, 0.0012], ["Ga", 0.831, 0.167, 0.0015], ["N", 0.1684, 0.6689, 0.015], ["N", 0.3294, 0.999, 0.0131], ["N", 0.164, 0.1697, 0.0154], ["N", 0.3352, 0.5011, 0.0114], ["N", 0.5016, 0.8353, 0.0144], ["N", 0.4964, 0.3301, 0.0139], ["N", 0.6638, 0.6622, 0.014], ["N", 0.831, 0.0017, 0.0152], ["N", 0.6631, 0.1648, 0.0149], ["N", 0.8309, 0.5006, 0.0143], ["N", 0.0018, 0.8352, 0.0155], ["N", 0.9972, 0.3352, 0.0155], ["Ga", 0.1674, 0.6677, 0.0576], ["Ga", 0.3325, 0.9996, 0.0568], ["Ga", 0.1666, 0.1672, 0.058], ["Ga", 0.3345, 0.5007, 0.0563], ["Ga", 0.5008, 0.834, 0.0573], ["Ga", 0.4995, 0.3333, 0.057], ["Ga", 0.6659, 0.6657, 0.057], ["Ga", 0.8324, 0.0001, 0.0578], ["Ga", 0.6659, 0.1662, 0.0576], ["Ga", 0.8327, 0.5001, 0.0575], ["Ga", 0.0008, 0.8333, 0.058], ["Ga", 0.9995, 0.3334, 0.0581], ["N", 0.0, 0.5, 0.0716], ["N", 0.1667, 0.8333, 0.0716], ["N", 0.0, 0.0, 0.0716], ["N", 0.1667, 0.3333, 0.0716], ["N", 0.3333, 0.6667, 0.0716], ["N", 0.3333, 0.1667, 0.0716], ["N", 0.5, 0.5, 0.0716], ["N", 0.6667, 0.8333, 0.0716], ["N", 0.5, 0.0, 0.0716], ["N", 0.6667, 0.3333, 0.0716], ["N", 0.8333, 0.6667, 0.0716], ["N", 0.8333, 0.1667, 0.0716], ["Ga", 0.0, 0.5, 0.1149], ["Ga", 0.1667, 0.8333, 0.1149], ["Ga", 0.0, 0.0, 0.1149], ["Ga", 0.1667, 0.3333, 0.1149], ["Ga", 0.3333, 0.6667, 0.1149], ["Ga", 0.3333, 0.1667, 0.1149], ["Ga", 0.5, 0.5, 0.1149], ["Ga", 0.6667, 0.8333, 0.1149], ["Ga", 0.5, 0.0, 0.1149], ["Ga", 0.6667, 0.3333, 0.1149], ["Ga", 0.8333, 0.6667, 0.1149], ["Ga", 0.8333, 0.1667, 0.1149], ["N", 0.1667, 0.6667, 0.1291], ["N", 0.3333, 1.0, 0.1291], ["N", 0.1667, 0.1667, 0.1291], ["N", 0.3333, 0.5, 0.1291], ["N", 0.5, 0.8333, 0.1291], ["N", 0.5, 0.3333, 0.1291], ["N", 0.6667, 0.6667, 0.1291], ["N", 0.8333, 1.0, 0.1291], ["N", 0.6667, 0.1667, 0.1291], ["N", 0.8333, 0.5, 0.1291], ["N", 0.0, 0.8333, 0.1291], ["N", 1.0, 0.3333, 0.1291], ["Ga", 0.1667, 0.6667, 0.1724], ["Ga", 0.3333, 1.0, 0.1724], ["Ga", 0.1667, 0.1667, 0.1724], ["Ga", 0.3333, 0.5, 0.1724], ["Ga", 0.5, 0.8333, 0.1724], ["Ga", 0.5, 0.3333, 0.1724], ["Ga", 0.6667, 0.6667, 0.1724], ["Ga", 0.8333, 1.0, 0.1724], ["Ga", 0.6667, 0.1667, 0.1724], ["Ga", 0.8333, 0.5, 0.1724], ["Ga", 0.0, 0.8333, 0.1724], ["Ga", 1.0, 0.3333, 0.1724], ["N", 0.0, 0.5, 0.1866], ["N", 0.1667, 0.8333, 0.1866], ["N", 0.0, 0.0, 0.1866], ["N", 0.1667, 0.3333, 0.1866], ["N", 0.3333, 0.6667, 0.1866], ["N", 0.3333, 0.1667, 0.1866], ["N", 0.5, 0.5, 0.1866], ["N", 0.6667, 0.8333, 0.1866], ["N", 0.5, 0.0, 0.1866], ["N", 0.6667, 0.3333, 0.1866], ["N", 0.8333, 0.6667, 0.1866], ["N", 0.8333, 0.1667, 0.1866], ["Ga", 0.0, 0.5, 0.2299], ["Ga", 0.1667, 0.8333, 0.2299], ["Ga", 0.0, 0.0, 0.2299], ["Ga", 0.1667, 0.3333, 0.2299], ["Ga", 0.3333, 0.6667, 0.2299], ["Ga", 0.3333, 0.1667, 0.2299], ["Ga", 0.5, 0.5, 0.2299], ["Ga", 0.6667, 0.8333, 0.2299], ["Ga", 0.5, 0.0, 0.2299], ["Ga", 0.6667, 0.3333, 0.2299], ["Ga", 0.8333, 0.6667, 0.2299], ["Ga", 0.8333, 0.1667, 0.2299], ["N", 0.1667, 0.6667, 0.2441], ["N", 0.3333, 1.0, 0.2441], ["N", 0.1667, 0.1667, 0.2441], ["N", 0.3333, 0.5, 0.2441], ["N", 0.5, 0.8333, 0.2441], ["N", 0.5, 0.3333, 0.2441], ["N", 0.6667, 0.6667, 0.2441], ["N", 0.8333, 1.0, 0.2441], ["N", 0.6667, 0.1667, 0.2441], ["N", 0.8333, 0.5, 0.2441], ["N", 0.0, 0.8333, 0.2441], ["N", 1.0, 0.3333, 0.2441], ["H", 0.3333, 1.0, 0.2666], ["H", 0.1667, 0.1667, 0.2666], ["H", 0.3333, 0.5, 0.2666], ["H", 0.5, 0.8333, 0.2666], ["H", 0.6667, 0.6667, 0.2666], ["H", 0.6667, 0.1667, 0.2666], ["H", 0.8333, 0.5, 0.2666], ["H", 0.0, 0.8333, 0.2666], ["H", 1.0, 0.3333, 0.2666], ["Al", 0.1007, 0.4499, 0.6876], ["O", 0.523, 0.492, 0.6608], ["O", 0.8247, 0.5224, 0.9218], ["O", 0.8515, 0.0461, 0.7633], ["O", 0.2149, 0.8556, 0.8631], ["O", 0.6775, 0.1441, 0.9062], ["O", 0.5729, 0.7395, 0.8652], ["O", 0.8754, 0.7039, 0.9608], ["Al", 0.6834, 0.8224, 0.8332], ["O", 0.3179, 0.8552, 0.8104], ["Al", 0.9075, 0.1486, 0.8296], ["B", 0.9919, 0.1283, 0.7733], ["O", 0.1817, 0.0074, 0.7095], ["Al", 0.1215, 0.1611, 0.945], ["O", 0.0277, 0.8077, 0.8189], ["Al", 0.1849, 0.2353, 0.8816], ["B", 0.0375, 0.443, 0.8385], ["O", 0.0941, 0.0551, 0.8639], ["O", 0.427, 0.8225, 0.7152], ["O", 0.042, 0.5473, 0.8565], ["O", 0.6704, 0.8549, 0.6607], ["O", 0.4985, 0.3479, 0.8072], ["Al", 0.7386, 0.3793, 0.7326], ["Al", 0.3498, 0.6468, 0.7306], ["O", 0.6924, 0.6692, 0.818], ["Al", 0.0838, 0.8735, 0.7345], ["O", 0.5211, 0.4683, 0.9566], ["B", 0.9163, 0.5424, 0.7812], ["O", 0.4985, 0.0167, 0.9586], ["O", 0.54, 0.2948, 0.9118], ["Al", 0.4006, 0.2296, 0.8354], ["O", 0.1426, 0.357, 0.8689], ["Al", 0.3525, 0.1662, 0.7099], ["O", 0.8236, 0.198, 0.9608], ["O", 0.7743, 0.2866, 0.7068], ["O", 0.3237, 0.6764, 0.7686], ["B", 0.4603, 0.7626, 0.8629], ["O", 0.6551, 0.0295, 0.704], ["O", 0.1509, 0.4768, 0.8194], ["O", 0.4825, 0.1179, 0.709], ["Al", 0.8179, 0.884, 0.6808], ["O", 0.1569, 0.8081, 0.9578], ["O", 0.9929, 0.0005, 0.9622], ["O", 0.023, 0.2972, 0.7059], ["O", 0.5506, 0.9682, 0.7668], ["O", 0.3575, 0.2217, 0.7488], ["O", 0.6068, 0.562, 0.906], ["O", 0.8315, 0.6214, 0.6604], ["O", 0.8296, 0.5392, 0.8015], ["O", 0.2991, 0.1278, 0.6612], ["Al", 0.5116, 0.3239, 0.7686], ["Al", 0.8391, 0.9065, 0.7379], ["O", 0.9609, 0.3603, 0.9091], ["O", 0.8047, 0.1764, 0.6614], ["O", 0.4802, 0.8925, 0.8584], ["Al", 0.1314, 0.9412, 0.8454], ["O", 0.3913, 0.7022, 0.6614], ["O", 0.3072, 0.3018, 0.9141], ["Al", 0.3255, 0.896, 0.9381], ["O", 0.5509, 0.7937, 0.805], ["Al", 0.7343, 0.7031, 0.8835], ["Al", 0.2833, 0.4649, 0.8467], ["Al", 0.3795, 0.4656, 0.6835], ["O", 0.565, 0.511, 0.7635], ["O", 0.6308, 0.2769, 0.7599], ["Al", 0.6272, 0.6317, 0.7322], ["Al", 0.6691, 0.4801, 0.6756], ["Al", 0.3789, 0.9648, 0.8447], ["O", 0.6943, 0.8264, 0.9609], ["O", 0.0249, 0.7124, 0.7128], ["O", 0.0574, 0.6601, 0.9043], ["O", 0.2808, 0.1676, 0.9605], ["Al", 0.5213, 0.9986, 0.7297], ["Al", 0.8532, 0.2485, 0.8823], ["Al", 0.847, 0.8434, 0.9473], ["Al", 0.6866, 0.9287, 0.7803], ["O", 0.0621, 0.6131, 0.7843], ["O", 0.0088, 0.5078, 0.9613], ["Al", 0.2369, 0.2853, 0.74], ["O", 0.4893, 0.151, 0.8553], ["O", 0.3248, 0.6449, 0.8628], ["Al", 0.3714, 0.188, 0.9262], ["Al", 0.2591, 0.5115, 0.788], ["O", 0.3389, 0.3226, 0.8556], ["Al", 0.9998, 0.6656, 0.676], ["O", 0.0224, 0.5247, 0.6637], ["O", 0.5144, 0.0045, 0.659], ["O", 0.1732, 0.5788, 0.7172], ["O", 0.46, 0.5912, 0.7128], ["O", 0.9782, 0.9517, 0.6594], ["B", 0.3426, 0.6814, 0.9327], ["Al", 0.194, 0.6951, 0.879], ["Al", 0.6358, 0.1663, 0.6807], ["O", 0.7655, 0.7533, 0.7073], ["Al", 0.9824, 0.3465, 0.9454], ["O", 0.6408, 0.3181, 0.6602], ["O", 0.2815, 0.0557, 0.825], ["O", 0.7694, 0.3517, 0.8728], ["Al", 0.9902, 0.6449, 0.9407], ["O", 0.3858, 0.5157, 0.8128], ["O", 0.8304, 0.8493, 0.856], ["O", 0.6675, 0.4776, 0.7138], ["O", 0.9215, 0.3125, 0.8377], ["O", 0.8266, 0.6214, 0.8655], ["O", 0.6674, 0.7948, 0.7533], ["Al", 0.4294, 0.8264, 0.7891], ["Al", 0.6046, 0.227, 0.8848], ["Al", 0.66, 0.1628, 0.9443], ["O", 0.3136, 0.3064, 0.7031], ["O", 0.0487, 0.1273, 0.9101], ["O", 0.3473, 0.5679, 0.9249], ["O", 0.22, 0.4246, 0.6629], ["O", 0.8781, 0.0183, 0.7062], ["O", 0.8463, 0.8432, 0.909], ["Al", 0.4392, 0.4837, 0.9227], ["O", 0.3286, 0.0246, 0.9158], ["Al", 0.0842, 0.6378, 0.7416], ["O", 0.9495, 0.8586, 0.7544], ["Al", 0.8524, 0.1671, 0.7004], ["Al", 0.1451, 0.9814, 0.672], ["Al", 0.8497, 0.6698, 0.8276], ["Al", 0.5453, 0.5305, 0.8018], ["Al", 0.5185, 0.8623, 0.679], ["O", 0.1849, 0.8271, 0.7564], ["O", 0.2612, 0.44, 0.7543], ["O", 0.1099, 0.3042, 0.9607], ["Al", 0.6534, 0.449, 0.9332], ["Al", 0.1504, 0.7944, 0.7951], ["O", 0.3227, 0.7665, 0.9127], ["O", 0.1299, 0.8219, 0.6589], ["O", 0.765, 0.9935, 0.8165], ["O", 0.0261, 0.1805, 0.8011], ["Al", 0.9285, 0.9919, 0.8835], ["O", 0.869, 0.1051, 0.8687], ["O", 0.8966, 0.5015, 0.7512], ["O", 0.3526, 0.7296, 0.961], ["O", 0.6572, 0.315, 0.9599], ["Al", 0.8973, 0.5251, 0.8851], ["O", 0.0865, 0.1479, 0.7525]]}, "definitions": "The barrier for holes is the channel's valence edge less the insulator's, and that for electrons is the insulator's conduction edge less the channel's. By our own rule, the glass's valence edge passes over one filled level for every 20 anions, which in oxides usually puts it 0.2 to 0.7 eV under the highest, and with nitrogen can put it further. Its conduction edge passes over up to as many empty levels that are spread over fewer than ten atoms.", "run_times": ["r²SCAN and HSE06 on the channel's crystal (4 atoms): 11 s on 16 vCPUs (Intel Xeon).", "melt, quench and vibrations of the glass with PET-MAD, 6 runs (125 atoms): 1,231 to 2,042 s each on 4 vCPUs (AMD EPYC, Intel Xeon).", "r²SCAN relaxation of the glass in the DFT code, 6 runs (125 atoms): 107 to 1,003 s each on 16 vCPUs (AMD EPYC, Intel Xeon).", "levels of the glass in the DFT code, once with HSE06 and twice with dielectric-dependent PBE0, 6 runs (125 atoms): 132 to 288 s each on 16 vCPUs (AMD EPYC, Intel Xeon).", "melt and quench of the insulator on the channel with PET-MAD, 10 runs (307 atoms): 722 to 2,619 s each on 16 vCPUs (AMD EPYC, Intel Xeon).", "r²SCAN relaxation of the stack in the DFT code, 10 runs (397 atoms): 293 to 1,126 s each on 16 vCPUs (AMD EPYC, Intel Xeon)."]}